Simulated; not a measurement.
{"formula": "PbS2", "space_group": "Pnnm", "property": "phonon spectrum", "method": {"name": "harmonic phonons by finite displacements in r²SCAN+rVV10", "program": "Our DFT code for the forces and phonopy 4.13 for the interpolation, with our own scripts for the force constants and sums", "known_error": "In our tests of r²SCAN, 11 of 136 crystals with a measured structure had an imaginary mode, and in 7 crystals whose lowest mode was at 20i to 73i cm⁻¹, VASP's lay within 9 cm⁻¹ of it."}, "notes": ["The force constants are from frozen waves at 10 distinct wavevectors, on a superlattice that is at least 13 Å across.", "The LO–TO splitting is from Born charges and ε∞ found by perturbation theory in our DFT code with r²SCAN.", "The zone's boundary is listed only where a wave doubles the cell.", "The dispersion's lines are in the reciprocal axes of the conventional cell, and run from Γ up to the wave that doubles the primitive cell. A point with * is interpolated, which is least sure for the lowest branches, and can make a real mode imaginary. At ζ = 0 the longitudinal modes have their shift for that direction.", "A negative frequency is an imaginary one.", "Wavevectors q are in the reciprocal axes of the conventional cell.", "The vibrations are calculated without spin–orbit coupling, which can shift them with such heavy atoms.", "The remaining notes are on the crystal's structure and ground state.", "With spin–orbit coupling a gap in r²SCAN+rVV10 is usually too narrow, so it needn't be nearer the real one than the gap without."], "caution": "Some of these results are doubtful; see the notes after them.", "values": {"has_imaginary_modes": true, "most_imaginary_frequency_cm-1": -69, "most_imaginary_at": "Γ", "highest_frequency_cm-1": 490, "optical_frequencies_at_gamma_cm-1": [-69, -22, 36, 66, 72, 105, 106, 119, 128, 155, 158, 202, 213, 479, 490], "frequencies_at_zone_boundary_cm-1": {"q = (0, 0, 1/2)": [-56, -56, 28, 28, 75, 75, 75, 75, 116, 116, 158, 158, 170, 170, 192, 192, 480, 480], "q = (1/2, 0, 0)": [-28, -28, 13, 13, 61, 61, 91, 91, 112, 112, 153, 153, 174, 174, 199, 199, 480, 480], "q = (1/2, 0, 1/2)": [-27, -27, 26, 26, 44, 44, 66, 66, 94, 94, 116, 116, 176, 176, 206, 206, 482, 482], "q = (0, 1/2, 1/2)": [-24, -24, 33, 33, 92, 92, 107, 107, 115, 115, 163, 163, 170, 170, 187, 187, 477, 477], "q = (1/2, 1/2, 0)": [-23, -23, 24, 24, 90, 90, 116, 116, 122, 122, 150, 150, 167, 167, 200, 200, 478, 478], "q = (0, 1/2, 0)": [-13, -13, 28, 28, 71, 71, 85, 85, 105, 105, 159, 159, 167, 167, 198, 198, 481, 481], "q = (1/2, 1/2, 1/2)": [15, 15, 50, 50, 64, 64, 77, 77, 100, 100, 164, 164, 181, 181, 192, 192, 478, 478]}, "dispersion_cm-1": {"(ζ, 0, 0)": {"ζ = 0": [-64, -22, 0, 0, 0, 36, 66, 72, 105, 106, 119, 155, 158, 185, 202, 213, 479, 490], "ζ = 1/8*": [-59, -18, 10, 12, 24, 40, 71, 72, 111, 112, 119, 154, 154, 185, 202, 212, 479, 489], "ζ = 1/4*": [-46, -21, 12, 17, 46, 47, 73, 84, 111, 124, 134, 145, 155, 184, 200, 209, 479, 487], "ζ = 3/8*": [-29, -26, -18, 20, 56, 60, 78, 98, 103, 125, 144, 156, 156, 183, 197, 204, 479, 483], "ζ = 1/2": [-28, -28, 13, 13, 61, 61, 91, 91, 112, 112, 153, 153, 174, 174, 199, 199, 480, 480]}, "(0, ζ, 0)": {"ζ = 0": [-69, -22, 0, 0, 0, 37, 66, 72, 105, 110, 128, 155, 158, 178, 202, 213, 479, 490], "ζ = 1/8*": [-51, -21, -4, 9, 24, 37, 67, 73, 104, 111, 129, 155, 158, 178, 201, 211, 479, 490], "ζ = 1/4*": [-19, -7, 15, 35, 45, 50, 71, 78, 99, 111, 135, 157, 159, 180, 199, 208, 479, 487], "ζ = 3/8*": [-16, -10, 23, 32, 62, 73, 78, 93, 93, 110, 149, 158, 159, 178, 196, 203, 480, 484], "ζ = 1/2": [-13, -13, 28, 28, 71, 71, 85, 85, 105, 105, 159, 159, 167, 167, 198, 198, 481, 481]}, "(0, 0, ζ)": {"ζ = 0": [-69, -22, 0, 0, 0, 36, 66, 72, 106, 119, 128, 155, 158, 190, 202, 213, 479, 490], "ζ = 1/8*": [-66, -2, 4, 24, 30, 32, 71, 82, 97, 118, 127, 156, 162, 185, 200, 210, 479, 489], "ζ = 1/4*": [-60, -30, 16, 16, 54, 60, 70, 86, 117, 118, 127, 149, 168, 178, 194, 205, 478, 486], "ζ = 3/8*": [-58, -46, 24, 25, 68, 71, 73, 79, 117, 122, 148, 150, 165, 176, 190, 198, 478, 483], "ζ = 1/2": [-56, -56, 28, 28, 75, 75, 75, 75, 116, 116, 158, 158, 170, 170, 192, 192, 480, 480]}}, "density_of_states": {"bin_width_cm-1": 25, "percent_of_modes": [7, 10, 8, 11, 12, 8, 9, 13, 4, 0, 0, 0, 0, 0, 0, 0, 0, 0, 0, 11], "percent_imaginary": 7.0}, "mean_frequency_cm-1": null, "zero_point_energy_meV_per_atom": null, "vibrational_entropy_J_per_K_mol_atoms": null, "isochoric_heat_capacity_J_per_K_mol_atoms": null}, "structure": {"cell": {"a": 5.369, "b": 7.07, "c": 4.348}, "sites": [["Pb", "2a", 0, 0, 0], ["S", "4g", 0.1446, 0.4023, 0]], "relaxed_in": "r²SCAN+rVV10", "starting_structure": "a calculated one from the Open Quantum Materials Database"}, "ground_state": {"method": "r²SCAN+rVV10", "program": "our DFT code", "energy_above_hull_meV_per_atom": 109, "magnetic_order": "none"}, "notes_on_the_results": {"notes": ["There are imaginary modes at 8 of the 10 wavevectors that were calculated. The lowest calculated mode is 69i cm⁻¹ at Γ. It has 96% of its kinetic energy on S, and moves the atoms mostly along b. S moves furthest. So the crystal would distort at 0 K, unless zero-point motion prevents it. Heat can make such a structure stable, which harmonic phonons can't show.", "The optical frequencies at Γ are without the shift of the longitudinal modes, which takes none above the highest.", "The sums over the modes don't count as values, since they need every mode to be real. With every imaginary mode, which is 7.0% of all, taken as a real one of the same size, the sums over the zone give a mean frequency of 146 cm⁻¹, a zero-point energy of 27.1 meV per atom, and at 298 K an entropy of 44.8 and a heat capacity of 23.4 J/(K·mol of atoms). The lowest gap in the spectrum runs from 213 to 477 cm⁻¹.", "The remaining notes are on the crystal's structure and ground state.", "Another structure of this formula, one from the Materials Project in space group I4/mcm, lies 82 meV per atom below the crystal.", "Spin–orbit coupling narrows the gap in r²SCAN+rVV10 little, if at all. In our tests on such compounds of Pb, Bi or Po, that gap was typically 20 to 30% narrower than HSE06's, which may itself be too wide."]}, "run_times": {"this_property": ["Our DFT code, r²SCAN+rVV10 single point (6 atoms, 384 k-points): 23 s on 4 vCPUs (Intel Xeon).", "Our DFT code, r²SCAN+rVV10 single point, 40 runs: from 10 s (6 atoms, 384 k-points) to 83 s (24 atoms, 96 k-points) on 16 vCPUs (Intel Xeon), summing to 20 min.", "Our DFT code, r²SCAN DFPT permittivity and Born charges with their ground state (6 atoms, 120 k-points, 560-point k-mesh for the density and further k-points of its own for the field's response): 60 s on 16 vCPUs (Intel Xeon).", "phonopy, phonon spectrum and thermal properties from given force constants (6 atoms): 2 s on 4 vCPUs (Intel Xeon).", "phonopy, phonon density of states from given force constants (6 atoms): 1 s on 4 vCPUs (Intel Xeon).", "phonopy, phonon dispersion from given force constants (6 atoms): 1 s on 4 vCPUs (Intel Xeon).", "Together these used 5.8 vCPU-hours."]}}